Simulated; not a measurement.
{"formula": "CsK2MnCl6", "space_group": "P2_1/c", "property": "magnetic ordering temperature, exchange couplings and magnons", "method": {"name": "r²SCAN+U+rVV10 (U = 1.7 eV on Mn) fit to collinear orders' energies, with a classical Monte Carlo", "program": "The DFT code and UppASD 6.0.2", "known_error": "On oxides and fluorides with a U it was mostly too low, and came within a quarter of the measured ordering temperature for 7 of 9 in our first test but only 1 of 11 in a second, where it gave 0.1 to 2 times the measured one, and it was far too high for a ferromagnetic iodide."}, "notes": ["These values belong to the calculated collinear order, which may well not be the real one, and another order would have others.", "The couplings are from the energies of collinear orders, with the relaxed crystal held. 13 runs were made, in cells of up to 40 atoms. The k-meshes have 16 to 36 points.", "The Curie–Weiss temperature is much rougher than an ordering temperature, and can have the wrong sign where couplings compete.", "With the same couplings, quantum spins S would have mean-field and Curie–Weiss temperatures (S + 1)/S times as large as these classical ones.", "With a U the couplings and magnons may still be too strong. Classical spins order too low, which can hide that in the temperature.", "The remaining notes are on the crystal's structure and ground state.", "In our tests on five chlorides and bromides, the gap in r²SCAN with a U was up to 1.5 eV too narrow.", "r²SCAN+U+rVV10 can choose the wrong magnetic order, or give one to a crystal that really has none."], "caution": "Some of these results are doubtful; see the notes after them.", "structure": {"cell": {"a": 7.3, "b": 8.13, "c": 11.738, "beta": 121.72}, "sites": [["Cs", "2a", 0, 0, 0], ["K", "4e", 0.1996, 0.0687, 0.7334], ["Mn", "2d", 0.5, 0, 0.5], ["Cl", "4e", 0.2077, 0.1548, 0.4665], ["Cl", "4e", 0.2382, 0.7452, 0.8759], ["Cl", "4e", 0.4532, 0.101, 0.3016]], "relaxed_in": "r²SCAN+U+rVV10 (U = 1.7 eV on Mn)", "starting_structure": "a calculated one from the Alexandria database"}, "values": {"curie_temperature_K": null}, "ground_state": {"method": "r²SCAN+U+rVV10", "program": "dft", "energy_above_hull_meV_per_atom": 63, "magnetic_order": "ferromagnetic", "kind_of_order_is_decided_in_this_method": false}, "notes_on_the_results": {"notes": ["The fit is too poor for any of the figures below to be given as a value. Such a misfit comes from couplings of more than two spins, from orbitals that are filled differently in different orders, or from longer couplings than could be fitted.", "They are fitted to E = −Σ J e·e over pairs of unit vectors, so a positive J favours parallel spins. There are 4 couplings, out to 8.1 Å, which take in those of longer bonds. Of the couplings, 2 are too small to tell from none, and taken as none. The fit misses the energies by 0.09 meV per spin, where those energies span 1.3 meV per spin. The spins are Mn 4.0 μB, by the orders' net moments.", "The chief couplings in meV, each with the first atom's number of such neighbours: Mn–Mn +0.22 (4 at 7.14 Å), +0.10 (4 at 7.69 Å).", "All of one atom's couplings add up to: Mn +1.29 meV.", "In the model this order is stable against every small turn, so no spiral, canting or other order lies lower.", "In a classical Monte Carlo (UppASD) it orders at 3.7 K, against 5.0 K in mean field. The Curie–Weiss temperature is +5.0 K for these classical spins.", "Magnons, by UppASD's linear spin-wave theory without anisotropy: their band is 1.3 meV wide, and the stiffness D of ħω = Dq² is 5.4 meV Å², the geometric mean of three principal values that run from 3.6 to 8.4. That is an exchange stiffness A of 0.03 pJ/m.", "The remaining notes are on the crystal's structure and ground state.", "The magnetic order is undecided, since the lowest states are too close to rank with confidence. The spins lie 7.1 Å or more apart and hardly couple, so they would be paramagnetic at all but the lowest temperatures.", "The gap depends on the order: in r²SCAN+U+rVV10 and on the same k-points, another state, with opposed spins and no net moment, has a gap that is 0.11 eV wider."]}, "run_times": {"this_property": ["r²SCAN+U+rVV10 single point, 13 runs (spin-polarised): from 13 s to 87 s (both of those: 40 atoms, 16 k-points) on 16 vCPUs, summing to 8.2 min.", "UppASD, classical Heisenberg Monte Carlo temperature scan with the model's ground state and spin waves (2 spins and 8 couplings per cell, supercells of some thousands of spins): 26 s on 16 vCPUs (AMD EPYC).", "Together these used 2.3 vCPU-hours."]}}